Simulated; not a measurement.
{"formula": "FrNi(CO3)2", "space_group": "R-3", "property": "magnetic ground state among collinear orders", "method": {"name": "r²SCAN+U (U = 2.4 eV on Ni)", "program": "dft", "known_error": "On oxides and halides with a U in our tests, it told rightly whether a magnet has a net moment or is an antiferromagnet in 158 of 184, missed measured ordered moments by 0.3 μB on average, and gave an order to 10 of 11 that really have none."}, "notes": ["The moments are spins alone, and a site's is that within a sphere whose radius is about 0.4 of its atom's shortest bond.", "The values with spin–orbit coupling rest on a further run, with no atom moved and the spins started along c. All the others leave it out.", "The polarisation is averaged over about 0.1 eV.", "Nearly all the compounds of Fr from which the hull is built are copies of like elements' compounds, so a missing competing phase is likelier than usual."], "caution": "Some of these results are doubtful; see the notes after them.", "values": {"magnetic_order": "ferromagnetic", "kind_of_order_is_decided_in_this_method": false, "net_moment_μB_per_formula_unit": 1.0, "magnetisation_T": 0.081, "site_moments_μB": {"Ni": 1.57, "O": -0.07}, "spin_polarisation_at_fermi_level_percent": 100, "whole_band_gap_of_the_insulating_spin_eV": 4.1, "with_spin_orbit": {"sizes_of_spin_moments_μB": {"Ni": 1.57}, "net_spin_moment_μB_per_formula_unit": 1.0}, "without_it_on_the_same_k_points": {"sizes_of_spin_moments_μB": {"Ni": 1.57}, "net_spin_moment_μB_per_formula_unit": 1.0}, "list_of_orders": [{"order": "parallel spins", "energy_meV_per_magnetic_atom": 0}, {"order": "spins opposed in none of the Ni–Ni pairs at 4.81 Å and all at 7.70 Å", "energy_meV_per_magnetic_atom": 0.4}, {"order": "spins opposed in 1/3 of the Ni–Ni pairs at 4.81 Å and 5/6 at 7.70 Å", "energy_meV_per_magnetic_atom": 28}, {"order": "spins opposed in 2/3 of the Ni–Ni pairs at 4.81 Å and 2/3 at 7.70 Å", "energy_meV_per_magnetic_atom": 81}]}, "structure": {"cell": {"a": 4.808, "c": 21.534}, "sites": [["Fr", "3a", 0, 0, 0], ["Ni", "3b", 0, 0, 0.5], ["C", "6c", 0, 0, 0.2185], ["O", "18f", 0.0402, 0.2837, 0.2205]], "relaxed_in": "r²SCAN+U (U = 2.4 eV on Ni)", "starting_structure": "a guess, made by putting other elements into a known structure and scaling its cell"}, "ground_state": {"method": "r²SCAN+U", "program": "dft", "energy_above_hull_meV_per_atom": 48}, "notes_on_the_results": {"notes": ["By their coarse meshes of k-points, the list's energies can be several meV off.", "The magnetic order is undecided, since the lowest states are too close to rank with confidence. One of them has opposed spins and no net moment, and the values are for another.", "This is the lowest state found from 12 collinear starts. The list's distances and energies, per Ni, are from rougher runs with fewer k-points, on the structure relaxed from parallel spins. The list leaves out further states, from +81 up.", "The electrons with a U may settle in several states, and this is the lowest that a search found in this cell. A run that starts from free atoms' orbitals, with high parallel spins, ends instead in another metallic state. Before DFT's relaxation, which may have begun from a structure that a learned potential had relaxed, that lies 16 meV per atom above the lowest state that a search of the orbitals finds.", "It is a half-metal, with its gap in the minority spin.", "The crystal comes out as a metal with its U, which suits insulators: a U favours moments, and an order of charges or orbitals that would open a gap can be missed."]}}